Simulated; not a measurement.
{"material": "amorphous Sb₂₈Ge₁₀Se₄₂S₂₀", "nominal_atomic_percent": {"Ge": 10.0, "S": 20.0, "Sb": 28.0, "Se": 42.0}, "how_its_cells_were_made": "A learned potential (a NEP) cooled 6 melts of about 100 atoms (starting temperature 1200 K) at 0.7 K/ps, under 0.3 GPa, and another, PET-MAD, annealed them. VASP, in r²SCAN+rVV10 without spin, then relaxed each glass's atoms and volume at 0 K. The melts were cooled under a load, which was chosen to bring six trial glasses near their measured densities. So fast a quench leaves more disorder than a real glass has, and the composition may really crystallise or unmix.", "cells": 6, "density": {"method": "The volume that VASP's r²SCAN+rVV10 gave after the learned potential's quench.", "known_error": "It was about 4% under the measured density in 32 chalcogenide glasses and films.", "g_per_cm3": 4.51}, "thermal_conductivity": {"method": "Calculated by the harmonic theory of Allen and Feldman, in r²SCAN+rVV10 without spin, by our plane-wave PAW DFT code. That relaxed each cell's atoms again at its volume, to 0.003 eV/Å, and found its force constants by perturbation theory, at 300 eV and Γ. They were interpolated to 4×4×4 wavevectors, with the long-ranged forces of the Born charges. A mode's diffusivity sums its couplings to the others by the heat flux, and we gave that sum's delta function a Gaussian's standard deviation of 0.4 to 0.41 meV, which is four spacings of the lower half of the modes. The modes have Bose–Einstein statistics, and the structure is frozen at every temperature. Anharmonicity, the long free paths of sound waves, any electrons' heat and a film's interfaces are left out.", "known_error": "It usually reads low, and it failed its check on changes. For about 35 chalcogenide glasses and films at room temperature, it gave a median of about 0.75 of the measured value, and 0.6 to 1.15 for eight in ten. Most bulk selenides read about 0.7, as did Ge₂Sb₂Te₅, the best-measured film, while one laboratory's films and two Te-rich glasses mostly read high. It followed the changes among bulk Ge–Ga–Se glasses, but among like tellurides it did worse than assuming none. Other temperatures are unchecked, and many such glasses soften or crystallise below 600 K.", "numerical_tests": "In tests on about ten chalcogenide cells, another k-point moved the value at 300 K by up to 4%, and the recommended 500 eV by about 1% at most. Leaving out the Born charges' forces lowered it by 2 to 6%. VASP's force constants, with our own sum, gave 7% more in one cell. Twice the atoms moved GeSe₂'s by −1 ± 3%.", "cautions": ["Some of these results are doubtful; see the notes after them."], "at_300_k_w_per_m_k": 0.159, "its_standard_error_over_the_cells": 0.005, "by_cell_at_300_k_w_per_m_k": {"1": 0.16, "2": 0.168, "3": 0.144, "4": 0.175, "5": 0.15, "6": 0.157}, "thermal_diffusivity_at_300_k_mm2_per_s": 0.121, "by_temperature_w_per_m_k": {"100 K": 0.141, "150 K": 0.151, "200 K": 0.155, "250 K": 0.158, "300 K": 0.159, "400 K": 0.16, "500 K": 0.161, "600 K": 0.161}, "notes_on_the_results": {"cautions": ["In cells 1 and 4, some interpolated modes away from Γ are imaginary, and are left out."]}}, "minimum_thermal_conductivity": {"method": "Cahill and Pohl's formula, for comparison, with the speeds of sound from Voigt's averages of VASP's r²SCAN+rVV10 elastic constants. For those a learned potential proposed how the ions follow a strain.", "known_error": "It reads high. For about 35 chalcogenides, the value at 300 K was a median 1.3 times the measured one, and 1.1 to 2.1 for eight in ten. Such cells' Young's moduli average about 14% under the measured ones, so the speeds are probably a little low.", "longitudinal_and_transverse_speeds_km_per_s": [2.27, 1.22], "at_300_k_w_per_m_k": 0.27, "at_high_temperature_w_per_m_k": 0.27}, "thermodynamics": {"method": "Our harmonic sums over the same r²SCAN+rVV10 modes of our DFT code, at constant volume.", "known_error": "They weren't checked against measurements. They leave out anharmonicity, expansion, the glass transition and the configurational entropy.", "heat_capacity_j_per_g_k": {"100 K": 0.211, "150 K": 0.252, "200 K": 0.273, "250 K": 0.284, "300 K": 0.291, "400 K": 0.298, "500 K": 0.302, "600 K": 0.304}, "vibrational_entropy_at_300_k_j_per_k_and_mole_of_atoms": 40.8, "zero_point_energy_mev_per_atom": 27.7}, "vibrations": {"method": "Our sums over the same harmonic r²SCAN+rVV10 modes and Allen–Feldman diffusivities of our DFT code, with the cells pooled. A participation ratio is 1 where all atoms share a mode's energy equally.", "known_error": "They weren't checked against measurements. In four cells of various glasses, VASP's wavenumbers agreed within about 5 cm⁻¹ (root mean square). So small a cell describes the lowest band poorly, and overstates a localised mode's participation ratio.", "columns": ["per cent of the modes", "their mean diffusivity in mm²/s", "per cent of the conductivity at 300 K", "their mean participation ratio at Γ", "per cent of the infrared intensity at Γ, by the Born charges of every cell"], "by_wavenumber_per_cm": {"0 to 50": [16.1, 0.31, 43.4, 0.43, 2.8], "50 to 100": [25.9, 0.152, 34.0, 0.4, 9.5], "100 to 150": [15.0, 0.075, 9.5, 0.26, 11.4], "150 to 200": [13.2, 0.058, 6.3, 0.17, 25.1], "200 to 250": [12.1, 0.034, 3.3, 0.13, 11.7], "250 to 300": [8.1, 0.034, 2.1, 0.08, 19.5], "300 to 350": [5.7, 0.028, 1.1, 0.06, 11.1], "350 to 400": [3.4, 0.008, 0.2, 0.03, 8.0], "400 to 450": [0.5, 0.003, 0.0, 0.02, 1.0]}}, "dielectric_response": {"method": "Perturbation theory in r²SCAN+rVV10 by our DFT code, on one shifted k-point, with the ions' part from the harmonic modes at Γ. One soft mode can dominate that part in a cell, so these are medians over every cell.", "known_error": "These weren't checked against measurements, and defect levels in a quenched cell's gap can inflate them. In 99 chalcogenide cells the electronic constant was a median 6% above that of a method in VASP, and the static one 9%.", "electronic_dielectric_constant": 7.86, "static_dielectric_constant": 19.7, "mean_born_charges_e": {"Ge": 2.64, "S": -1.94, "Sb": 3.01, "Se": -1.75}}, "run_times": ["r²SCAN+rVV10 relaxation, perturbation theory with a field and Allen–Feldman sums in our DFT code, 6 runs (100 atoms): 635 to 1,195 s each on 16 vCPUs (AMD EPYC)."]}